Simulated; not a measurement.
{"formula": "CdTiO3", "space_group": "R-3", "property": "relaxed structure and formation energy", "method": {"name": "r²SCAN", "program": "dft", "known_error": "On oxides and halides in our tests, it missed measured formation enthalpies by 0.07 eV per atom and volumes by 1% on average. Its competing phases and elements may have used any of our builds. Put on one zero, their energies agreed within 0.13 meV per atom in nine of ten, but about one magnetic run in fifty ended in another state."}, "notes": ["A learned potential took the relaxation's first steps, and DFT finished it. No distortion of lower symmetry was looked for, except any that an order of spins or orbitals brings, so the crystal may be unstable against one.", "The hull is built from a list of measured and predicted phases of these elements, in the same method. Most of those were relaxed by a learned potential and then loosely by DFT, which in a few left the potential's cell as it was.", "In our tests the cohesive energies of 22 transition metals missed by 0.4 eV per atom on average, and a compound carries its elements' errors in proportion.", "The formation energy is relative to hcp Cd, ω-Ti (lower in r²SCAN than its usual form) and O₂ molecules.", "In a wide-gap oxide of Ti, V, Nb, Ta, Mo or W, the gap in r²SCAN is typically 0 to 15% below the measured edge of absorption, by our tests."], "structure": {"cell": {"a": 5.247, "c": 14.866}, "sites": [["Cd", "6c", 0, 0, 0.1368], ["Ti", "6c", 0, 0, 0.3505], ["O", "18f", 0.0112, 0.3896, 0.9259]], "relaxed_in": "r²SCAN", "before_relaxation": {"source": "a calculated one from the Materials Project", "space_group": "R-3", "cell": {"a": 5.26, "c": 14.905}, "sites": [["Cd", "6c", 0, 0, 0.1368], ["Ti", "6c", 0, 0, 0.3499], ["O", "18f", 0.0117, 0.3902, 0.926]]}}, "values": {"formation_energy_eV_per_atom": -2.547, "energy_above_hull_meV_per_atom": 0, "cohesive_energy_eV_per_atom": 5.4, "band_gap_eV": 3.51, "gap_is_direct": false, "least_direct_gap_eV": 3.6, "density_g_per_cm3": 5.85, "volume_Å3_per_atom": 11.82, "magnetic_order": "none", "dimensions_of_bonding": 3, "is_polar": false, "nearest_neighbours_Å": {"Ti–O": 1.88, "Cd–O": 2.22}, "neighbours": {"Cd": "6 O (3 at 2.22 and 3 at 2.41 Å) [CdO₆ octahedron, angles 69 to 104°]", "Ti": "6 O (3 at 1.88 and 3 at 2.09 Å) [TiO₆ octahedron, uneven bonds, angles 79 to 101°]", "O": "2 Ti at 1.88 and 2.09 Å and 2 Cd at 2.22 and 2.41 Å"}, "shortest_distances_of_other_pairs_Å": {"Ti–Ti": 3.07, "Cd–Cd": 3.16, "Cd–Ti": 3.18}, "lowest_mixture_of_other_formulas": [{"formula": "Cd2Ti3O8", "space_group": "C2/m", "share_of_atoms": 0.867, "formation_energy_eV_per_atom": -2.715, "structure_is_from": "Alexandria"}, {"formula": "CdO", "space_group": "Fm-3m", "share_of_atoms": 0.133, "formation_energy_eV_per_atom": -1.257, "structure_is_from": "the Materials Project"}], "energy_above_that_mixture_meV_per_atom": -27}, "measured": ["The measured enthalpy of formation is −2.551 eV per atom, at room temperature, taken here to be of the form with space group R-3 (quoted by Friedrich et al., arXiv:1811.08952, 2018).", "The measured highest Raman-active phonon that isn't an LO mode is 694 cm⁻¹, by Raman spectroscopy, on a powder (Kharkwal et al., 2012).", "The measured static permittivity is about 20, along c, deduced with an effective-medium model, from infrared reflectance, on a pressed powder pellet (Rodrigues et al., Journal of Alloys and Compounds, 2020).", "The measured static permittivity is about 27, in the basal plane, deduced with an effective-medium model, from infrared reflectance, on a pressed powder pellet (Rodrigues et al., Journal of Alloys and Compounds, 2020).", "A measured enthalpy of formation is usually for about 298 K, and from the elements in their standard states. It includes zero-point motion and the heat that the compound and its elements take up from 0 K, which a calculated formation energy leaves out.", "Measured on TiCdO3 (R-3): band gap 4.03 eV (film, 174.85 nm, UV-Vis transmission).", "Measured on TiCdO3 (R-3): band gap 3.98 eV (film, 125.07 nm, UV-Vis transmission).", "Measured on TiCdO3 (R-3): band gap 4.0 eV (film, 151.04 nm, UV-Vis transmission).", "Measured: density 5.8 g/cm³ (ilmenite).", "Measured: formation enthalpy -1231 kJ/mol (298 K, Barin's thermochemical tables).", "Measured: formation enthalpy -1186.6 kJ/mol (hexagonal, 298 K).", "Measured: volume 11.85 Å³/atom (diffraction)."], "notes_on_the_results": {"notes": ["Through its 6 O, Cd shares a face with 1 Ti, edges with 3 Cd, and corners with 9 Ti. Through its 6 O, Ti shares a face with 1 Cd, edges with 3 Ti, and corners with 9 Cd.", "Another structure of this formula, one from the Materials Project in space group Pna2_1, lies 26 meV per atom above the crystal.", "The relaxed crystal is itself among the listed phases, one from the Materials Project, and the Materials Project or the COD lists a sample in its space group.", "No moments survive from a start with parallel spins.", "The band gap is indirect, from a point near k = (0.51, −0.48, 0.44) to a point near k = (0, 0.29, 0.14). The least direct gap lies at a point near k = (0, 0.35, 0.28). Here k is in the reciprocal axes of the conventional cell."]}, "run_times": {"relaxation_and_ground_state": ["r²SCAN single point, 2 runs (10 atoms): 7 s (98 k-points, spin-polarised) and 10 s (7×7×7 k-mesh) on 4 vCPUs (Intel Xeon 6975P-C).", "r²SCAN relaxation (10 atoms, 98 k-points, 5 steps): 5 s on 4 vCPUs (AMD EPYC 9R45).", "r²SCAN single point with band energies, 3 runs (10 atoms, 98 k-points): from 10 s (bands at 67 k-points) to 13 s (bands at 81 k-points) on 4 vCPUs (AMD EPYC), summing to 34 s.", "Together these used 3.7 vCPU-minutes."]}}